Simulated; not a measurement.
{"formula": "Au2SeS", "space_group": "Cm", "property": "spin–orbit splittings at the band edges", "method": {"name": "r²SCAN with spin–orbit coupling", "program": "dft", "known_error": "In our tests on 11 semiconductors with no atom heavier than tellurium, r²SCAN's split-off energies were typically 5% under the measured ones (in Carrier and Wei, arXiv:cond-mat/0403409), while its gaps are usually too narrow, and its spin splittings have had only one test against measurement (Sakano et al., arXiv:1205.3005)."}, "notes": ["The bands, and so the gap, were made self-consistent with spin–orbit coupling, with no atom moved.", "Coordinates of k are in the reciprocal axes of the conventional cell."], "caution": "The crystal's structure or ground state is in some doubt; see the notes after the results.", "values": {"r²SCAN_gap_without_the_coupling_eV": 0.27, "r²SCAN_gap_with_the_coupling_eV": 0.23, "valence_top_at": "near k = (0.83, 0, −0.37)", "conduction_bottom_at": "near k = (0.99, 0.3, 0.01)", "valence_spin_splitting_meV": 27, "conduction_spin_splitting_meV": 54}, "structure": {"cell": {"a": 8.284, "b": 3.59, "c": 6.262, "beta": 104.91}, "sites": [["Au", "2a", 0, 0, 0], ["Au", "2a", 0.4996, 0, 0.4857], ["Se", "2a", 0.1581, 0, 0.7236], ["S", "2a", 0.8529, 0, 0.2667]], "relaxed_in": "r²SCAN+rVV10", "starting_structure": "a calculated one from the Open Quantum Materials Database"}, "ground_state": {"method": "r²SCAN+rVV10", "program": "dft", "energy_above_hull_meV_per_atom": 4, "magnetic_order": "none"}, "notes_on_the_results": {"notes": ["Without the coupling, neither edge is a threefold level that lies clear of the other bands, so no split-off energy is given.", "Spins at the valence edge: the band's two branches lie 27 meV apart. The edge lies 0.159 Å⁻¹ from the zone-boundary point k = (1, 0, −0.5), where time reversal makes them meet, and 37 meV higher than the band there. That is more than the splitting, so the edge has been moved by something else, and no linear coefficient describes it. Close to that point the band's branches part by 2αk, with α of 0.48 eV Å along [0 1 0], 0.14 roughly along [0 0 1], and next to nothing at right angles to both, which doesn't count as the edge's.", "Spins at the conduction edge: the band's two branches lie 54 meV apart, with their spins roughly along [0 0 1]. The edge is a valley away from the k-points at which time reversal makes them meet, so it has no linear coefficient.", "The remaining notes are on the crystal's structure and ground state.", "In r²SCAN+rVV10, a gap as narrow as this crystal's is often half the real one, or less."]}, "run_times": {"this_property": ["r²SCAN single point, 2 runs (4 atoms): 9 s (98 k-points) and 44 s (450 k-points) on 4 vCPUs (AMD EPYC).", "r²SCAN single point with band energies, 4 runs (4 atoms, 240 k-points): from 9 s (bands at 15 k-points) to 26 s (bands at 371 k-points) on 4 vCPUs (AMD EPYC), summing to 58 s.", "r²SCAN+SOC single point with band energies (4 atoms, 192 k-points, with a search for the band edges over many further k-points): 15 s on 16 vCPUs (AMD EPYC).", "Together these used 11 vCPU-minutes."]}}